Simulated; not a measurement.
{"material": "amorphous As₃₈Ge₃₁Se₃₁", "nominal_atomic_percent": {"As": 38.0, "Ge": 31.0, "Se": 31.0}, "how_its_cells_were_made": "A learned potential (a NEP) cooled 6 melts of about 100 atoms (starting temperature 1200 K) at 0.7 K/ps, under 0.3 GPa, and another, PET-MAD, annealed them. VASP, in r²SCAN+rVV10 without spin, then relaxed each glass's atoms and volume at 0 K. The melts were cooled under a load, which was chosen to bring six trial glasses near their measured densities. So fast a quench leaves more disorder than a real glass has, and the composition may really crystallise or unmix.", "cell": "Number 1 of 6. One cell's values scatter about the glass's.", "atoms_in_the_cell": {"As": 38, "Ge": 31, "Se": 31}, "structure": {"method": "A learned potential's quench, last relaxed in r²SCAN+rVV10 by our DFT code.", "cubic_cell_side_angstrom": 13.885, "positions_angstrom": {"As": [[4.01, 0.28, 10.78], [0.68, 7.13, 6.61], [5.43, 7.31, 9.52], [6.18, 12.51, 2.13], [2.28, 3.25, 12.21], [11.11, 4.67, 1.71], [9.11, 7.57, 8.61], [11.85, 6.02, 13.61], [9.69, 3.09, 0.57], [0.67, 8.39, 4.47], [7.41, 3.77, 3.53], [3.93, 12.93, 1.08], [3.07, 7.8, 4.11], [0.73, 2.89, 9.12], [2.14, 7.4, 13.69], [7.81, 1.38, 10.05], [4.23, 3.53, 10.71], [4.41, 6.46, 13.51], [7.02, 10.72, 7.0], [8.62, 0.78, 4.96], [12.54, 7.95, 7.73], [4.37, 11.75, 11.26], [13.13, 4.7, 8.52], [3.52, 0.71, 2.93], [6.97, 5.85, 2.33], [2.87, 4.24, 2.37], [5.32, 13.45, 4.31], [11.65, 9.27, 5.88], [6.06, 10.04, 2.31], [8.81, 12.39, 7.44], [7.62, 9.2, 5.21], [13.7, 6.45, 3.17], [8.16, 3.85, 10.1], [4.33, 11.5, 5.34], [1.3, 13.76, 3.62], [2.34, 11.21, 1.93], [8.9, 4.22, 7.73], [13.35, 5.02, 6.03]], "Ge": [[9.4, 6.17, 2.82], [2.67, 4.35, 9.01], [10.97, 0.88, 5.7], [2.41, 0.66, 12.67], [7.64, 2.39, 6.61], [11.07, 3.35, 8.58], [11.05, 11.37, 6.98], [5.94, 2.9, 13.63], [9.52, 8.09, 6.26], [7.69, 4.58, 0.31], [12.38, 10.15, 12.58], [2.99, 9.74, 0.1], [6.14, 0.91, 11.91], [0.22, 13.27, 8.83], [8.96, 1.49, 2.48], [4.25, 5.94, 11.14], [3.22, 7.71, 8.15], [12.76, 12.66, 12.48], [2.29, 12.74, 5.64], [3.75, 4.09, 0.07], [13.65, 9.6, 9.21], [12.49, 7.66, 1.44], [2.08, 6.61, 2.16], [1.64, 11.22, 8.77], [3.85, 10.06, 3.42], [11.43, 0.7, 0.54], [0.59, 1.42, 7.07], [7.05, 6.26, 7.88], [9.93, 7.56, 13.44], [0.43, 2.19, 4.01], [7.88, 9.63, 9.01]], "Se": [[6.23, 1.3, 8.22], [0.25, 0.27, 11.14], [9.83, 13.29, 1.96], [1.0, 10.89, 6.47], [12.14, 11.54, 9.22], [13.25, 9.81, 0.94], [9.99, 9.73, 12.48], [7.97, 6.46, 12.69], [2.86, 0.45, 7.3], [13.37, 8.43, 11.29], [10.46, 3.64, 10.88], [11.24, 1.0, 8.09], [6.05, 7.56, 5.93], [2.2, 11.08, 12.15], [9.97, 5.99, 5.13], [0.79, 3.17, 1.79], [3.77, 5.4, 7.21], [7.13, 13.07, 13.01], [11.93, 2.47, 4.19], [5.39, 9.72, 0.03], [10.64, 13.56, 12.26], [6.46, 9.01, 10.82], [3.95, 10.83, 9.01], [6.45, 1.96, 2.01], [10.03, 8.33, 1.98], [1.47, 3.79, 5.51], [8.62, 11.79, 9.78], [12.07, 12.71, 5.29], [13.47, 13.11, 0.77], [1.99, 6.43, 10.18], [5.96, 3.63, 5.36]]}}, "density": {"method": "The volume that VASP's r²SCAN+rVV10 gave after the learned potential's quench.", "known_error": "It was about 4% under the measured density in 32 chalcogenide glasses and films.", "g_per_cm3": 4.68}, "thermal_conductivity": {"method": "Calculated by the harmonic theory of Allen and Feldman, in r²SCAN+rVV10 without spin, by our plane-wave PAW DFT code. That relaxed the cell's atoms again at its volume, to 0.003 eV/Å, and found its force constants by perturbation theory, at 300 eV and Γ. They were interpolated to 4×4×4 wavevectors, with the long-ranged forces of the Born charges. A mode's diffusivity sums its couplings to the others by the heat flux, and we gave that sum's delta function a Gaussian's standard deviation of 0.46 meV, which is four spacings of the lower half of the modes. The modes have Bose–Einstein statistics, and the structure is frozen at every temperature. Anharmonicity, the long free paths of sound waves, any electrons' heat and a film's interfaces are left out.", "known_error": "It usually reads low, and it failed its check on changes. For about 35 chalcogenide glasses and films at room temperature, it gave a median of about 0.75 of the measured value, and 0.6 to 1.15 for eight in ten. Most bulk selenides read about 0.7, as did Ge₂Sb₂Te₅, the best-measured film, while one laboratory's films and two Te-rich glasses mostly read high. It followed the changes among bulk Ge–Ga–Se glasses, but among like tellurides it did worse than assuming none. Other temperatures are unchecked, and many such glasses soften or crystallise below 600 K.", "at_300_k_w_per_m_k": 0.175, "along_x_y_and_z_at_300_k_w_per_m_k": [0.165, 0.187, 0.173], "by_temperature_w_per_m_k": {"100 K": 0.154, "150 K": 0.166, "200 K": 0.171, "250 K": 0.173, "300 K": 0.175, "400 K": 0.176, "500 K": 0.177, "600 K": 0.177}}, "dielectric_response": {"method": "Perturbation theory in r²SCAN+rVV10 by our DFT code, on one shifted k-point, with the ions' part from the harmonic modes at Γ. One soft mode can dominate that part in a cell.", "known_error": "These weren't checked against measurements, and defect levels in a quenched cell's gap can inflate them. In 99 chalcogenide cells the electronic constant was a median 6% above that of a method in VASP, and the static one 9%. In this cell, the program warned that the k-points may be too few for this response.", "electronic_dielectric_constant": 11.4, "static_dielectric_constant": 16.1, "mean_born_charges_e": {"As": -0.15, "Ge": 1.9, "Se": -1.71}}, "run_times": ["r²SCAN+rVV10 relaxation, perturbation theory with a field and Allen–Feldman sums in our DFT code (100 atoms): 854 s on 16 vCPUs (AMD EPYC)."]}